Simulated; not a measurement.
{"formula": "Lu2Co(SO4)2(TeO3)2", "space_group": "P-1", "property": "electric field gradients and quadrupole couplings", "method": {"name": "r²SCAN+U (U = 2.3 eV on Co)", "program": "dft", "known_error": "In our tests on 74 crystals, none a known magnet or with a U, 83 quadrupole couplings lay typically 10% from the measured ones, but small ones can be far off, and in four salts with nearly degenerate d orbitals Fe's Mössbauer splittings were mostly 1.6 to 3 times too large."}, "notes": ["The gradients are for atoms at rest. Vzz is the tensor's principal value of largest size. A coupling is the size of eQVzz/h, for the isotope's tabulated quadrupole moment Q (Stone, IAEA, INDC(NDS)-0833, 2021). A site's number counts its element's sites in the structure's order.", "Spin–orbit coupling is left out, which can move the gradients at and beside Lu and Te. In our tests it moved some heavy elements' by next to nothing, and Bi's in Bi₂Se₃ by over half.", "The gradients are those of the magnetic state, whose order, uneven filling of the orbitals or slight distortion can give a site a gradient or an asymmetry that the structure's symmetry forbids. Where it makes a site's atoms differ, the largest is given. An NQR line leaves out the hyperfine field of that order, which would split it.", "The remaining notes are on the crystal's structure and ground state.", "In our tests on oxides, the gap in r²SCAN with a U missed measured ones by 0.5 eV on average, and was about as often too wide as too narrow.", "r²SCAN+U can choose the wrong magnetic order, or give one to a crystal that really has none."], "caution": "Some of these results are doubtful; see the notes after them.", "structure": {"cell": {"a": 5.41, "b": 8.063, "c": 8.006, "alpha": 112.52, "beta": 107, "gamma": 96.84}, "sites": [["Lu", "2i", 0.3363, 0.2677, 0.4703], ["Co", "1a", 0, 0, 0], ["Te", "2i", 0.3684, 0.7317, 0.8492], ["S", "2i", 0.0865, 0.7853, 0.2765], ["O", "2i", 0.037, 0.2179, 0.9159], ["O", "2i", 0.052, 0.7984, 0.7609], ["O", "2i", 0.1227, 0.3115, 0.6833], ["O", "2i", 0.2075, 0.9775, 0.4299], ["O", "2i", 0.2997, 0.6856, 0.2745], ["O", "2i", 0.3697, 0.5707, 0.6063], ["O", "2i", 0.4014, 0.083, 0.166]], "relaxed_in": "r²SCAN+U (U = 2.3 eV on Co)", "starting_structure": "a calculated one from the Materials Project"}, "values": {"sites": {"Lu": {"Vzz_1e21_V_per_m2": -12.7, "asymmetry": 0.5, "isotope": "175Lu", "quadrupole_coupling_size_MHz": 1073, "highest_NQR_line_MHz": 224}, "Co": {"Vzz_1e21_V_per_m2": 10.5, "asymmetry": 0.41, "Vzz_axis": "at 69° to its shortest bond (to O)", "isotope": "59Co", "quadrupole_coupling_size_MHz": 107, "highest_NQR_line_MHz": 22.5}, "Te": {"Vzz_1e21_V_per_m2": -49.1, "asymmetry": 0.16}, "S": {"Vzz_1e21_V_per_m2": 0.72, "asymmetry": 0.94, "isotope": "33S", "quadrupole_coupling_size_MHz": 1.21, "highest_NQR_line_MHz": 0.689}, "O1": {"Vzz_1e21_V_per_m2": 13.8, "asymmetry": 0.1, "isotope": "17O", "quadrupole_coupling_size_MHz": 8.52, "highest_NQR_line_MHz": 2.55}, "O2": {"Vzz_1e21_V_per_m2": 10.3, "asymmetry": 0.47, "isotope": "17O", "quadrupole_coupling_size_MHz": 6.36, "highest_NQR_line_MHz": 1.83}, "O3": {"Vzz_1e21_V_per_m2": 13.9, "asymmetry": 0.13, "isotope": "17O", "quadrupole_coupling_size_MHz": 8.61, "highest_NQR_line_MHz": 2.57}, "O4": {"Vzz_1e21_V_per_m2": 13.9, "asymmetry": 0.14, "isotope": "17O", "quadrupole_coupling_size_MHz": 8.59, "highest_NQR_line_MHz": 2.57}, "O5": {"Vzz_1e21_V_per_m2": 13.7, "asymmetry": 0.14, "isotope": "17O", "quadrupole_coupling_size_MHz": 8.46, "highest_NQR_line_MHz": 2.53}, "O6": {"Vzz_1e21_V_per_m2": 9.88, "asymmetry": 0.02, "isotope": "17O", "quadrupole_coupling_size_MHz": 6.12, "highest_NQR_line_MHz": 1.83}, "O7": {"Vzz_1e21_V_per_m2": 10.1, "asymmetry": 0.07, "isotope": "17O", "quadrupole_coupling_size_MHz": 6.24, "highest_NQR_line_MHz": 1.87}}}, "ground_state": {"method": "r²SCAN+U", "program": "dft", "energy_above_hull_meV_per_atom": 0, "magnetic_order": "ferromagnetic", "kind_of_order_is_decided_in_this_method": false}, "notes_on_the_results": {"notes": ["By Löwdin's projections, Co's d orbitals hold 7.22 electrons, and dxy + dx²−y² − (dxz + dyz)/2 − dz² is +0.34, with z along the axis of Vzz. These counts move charge from anions to cations, so they compare only between sites with like neighbours, and to about 0.03 electron. A positive imbalance makes Vzz more positive, but uneven p orbitals, which aren't counted, often outweigh it.", "Where the asymmetry is near 1, Vzz's sign and axis say little.", "The remaining notes are on the crystal's structure and ground state.", "The magnetic order is undecided, since the lowest states are too close to rank with confidence.", "The gap depends on the order: in r²SCAN+U and on the same k-points, another state, with opposed spins and no net moment, has a gap that is 0.11 eV wider.", "The electrons with a U may settle in several states, and this is the lowest that a search found in this cell."]}, "run_times": {"this_property": ["r²SCAN+U single point with electric field gradients (21 atoms, 160 k-points, spin-polarised): 1.7 min on 16 vCPUs (AMD EPYC).", "r²SCAN+U single point (21 atoms, 160 k-points, spin-polarised): 2.3 min on 16 vCPUs (AMD EPYC).", "Together these used 64 vCPU-minutes."]}}